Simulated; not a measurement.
{"formula": "Sr3Ga3Ge2SbO14", "space_group": "P321", "property": "relaxed structure and formation energy", "method": {"name": "r²SCAN", "program": "dft", "known_error": "On oxides and halides in our tests, it missed measured formation enthalpies by 0.07 eV per atom and volumes by 1% on average. Its competing phases and elements may have used one too. Put on one zero, their energies agreed within 0.13 meV per atom in nine of ten, but about one magnetic run in fifty ended in another state."}, "notes": ["A learned potential took the relaxation's first steps, and DFT finished it. No distortion of lower symmetry was looked for, except any that an order of spins or orbitals brings, so the crystal may be unstable against one.", "The values with spin–orbit coupling rest on a further run, with no atom moved. All the others leave it out.", "The hull is built from a list of measured and predicted phases of these elements, in the same method. Most of those were relaxed by a learned potential and then loosely by DFT, which in a few left the potential's cell as it was.", "A label such as O1 counts that element's sites, in the structure's order.", "Our list of phases has no other structure of this formula, so none was compared.", "The gap in r²SCAN is typically 20 to 30% too narrow, by our tests."], "values": {"formation_energy_eV_per_atom": -2.381, "energy_above_hull_meV_per_atom": 0, "cohesive_energy_eV_per_atom": 5.16, "band_gap_eV": 3.92, "gap_is_direct": false, "least_direct_gap_eV": 4.03, "density_g_per_cm3": 5.13, "volume_Å3_per_atom": 13.57, "magnetic_order": "none", "formation_energy_with_spin_orbit_eV_per_atom": -2.379, "band_gap_with_spin_orbit_eV": 3.91, "least_direct_gap_with_spin_orbit_eV": 4.03, "dimensions_of_bonding": 3, "is_polar": false, "nearest_neighbours_Å": {"Ge–O": 1.72, "Ga–O": 1.83, "Sb–O": 1.99, "Sr–O": 2.53}, "neighbours": {"Sr": "8 O at 2.53 to 2.92 Å", "Ga": "4 O (2 at 1.83 and 2 at 1.87 Å) [GaO₄ tetrahedron, angles 102 to 131°]", "Ge": "4 O (1 at 1.72 and 3 at 1.77 Å) [GeO₄ tetrahedron, angles 103 to 115°]", "Sb": "6 O at 1.99 Å [SbO₆ octahedron, angles 86 to 99°]", "O1": "1 Ge at 1.72 Å and 3 Sr at 2.68 Å", "O2": "1 Ga at 1.83 Å, 1 Sb at 1.99 Å (Ga–O–Sb 119°) and 1 Sr at 2.53 Å", "O3": "1 Ge at 1.77 Å, 1 Ga at 1.87 Å (Ge–O–Ga 125°) and 2 Sr at 2.57 and 2.92 Å"}, "shortest_distances_of_other_pairs_Å": {"Ga–Ge": 3.23, "Ga–Sb": 3.29, "Sr–Ge": 3.47, "Ga–Ga": 3.56, "Sr–Sb": 3.59, "Sr–Ga": 3.75}, "lowest_mixture_of_other_formulas": [{"formula": "Sr2Ga2GeO7", "space_group": "P2_1", "share_of_atoms": 0.522, "formation_energy_eV_per_atom": -2.516, "structure_is_from": "our own calculations"}, {"formula": "SrGa2Ge2O8", "space_group": "P2_1/c", "share_of_atoms": 0.283, "formation_energy_eV_per_atom": -2.207, "structure_is_from": "the Materials Project"}, {"formula": "SrSb2O6", "space_group": "P-31m", "share_of_atoms": 0.196, "formation_energy_eV_per_atom": -2.081, "structure_is_from": "the Materials Project"}], "energy_above_that_mixture_meV_per_atom": -37}, "structure": {"cell": {"a": 8.38, "c": 5.13}, "sites": [["Sr", "3e", 0.4284, 0, 0], ["Ga", "3f", 0.7548, 0, 0.5], ["Ge", "2d", "1/3", "2/3", 0.4715], ["Sb", "1a", 0, 0, 0], ["O", "2d", "1/3", "2/3", 0.8059], ["O", "6g", 0.0897, 0.2187, 0.769], ["O", "6g", 0.16, 0.6974, 0.3239]], "relaxed_in": "r²SCAN", "before_relaxation": {"source": "a calculated one from the Materials Cloud three-dimensional crystals database, as copied in the data set Massive Atomic Diversity", "space_group": "P321", "cell": {"a": 8.345, "c": 5.134}, "sites": [["Sr", "3e", 0.4294, 0, 0], ["Ga", "3f", 0.756, 0, 0.5], ["Ge", "2d", "1/3", "2/3", 0.4707], ["Sb", "1a", 0, 0, 0], ["O", "2d", "1/3", "2/3", 0.8064], ["O", "6g", 0.0866, 0.2203, 0.7674], ["O", "6g", 0.1584, 0.6963, 0.3192]]}}, "notes_on_the_results": {"notes": ["Through its 8 O, Sr shares edges with 4 Sr, 2 Ge and 1 Sb, and corners with 6 Ga and 2 Ge. Through its 4 O, Ga shares corners with 6 Sr, 2 Ge and 2 Sb. Through its 4 O, Ge shares edges with 3 Sr, and corners with 3 Sr and 3 Ga. Through its 6 O, Sb shares edges with 3 Sr, and corners with 6 Ga.", "The formation energy is relative to fcc Sr (ferromagnetic in r²SCAN, unlike the real metal; the moments lower that metal by about 8 meV per Sr atom), α-Ga, diamond Ge, rhombohedral Sb and O₂ molecules.", "No moments survive from a start with parallel spins.", "The band gap is indirect, from a point near k = (0, 0, 0.4) to Γ. The least direct gap lies at Γ. Here k is in the reciprocal axes of the conventional cell."]}, "run_times": {"relaxation_and_ground_state": ["The learned potential PET-MAD, first guess at the structure, which DFT may not use (23 atoms): 10 s on 4 vCPUs (Intel Xeon).", "r²SCAN single point, 3 runs (23 atoms): from 16 s (36 k-points) to 32 s (180 k-points) on 4 vCPUs (AMD EPYC), summing to 78 s.", "r²SCAN relaxation (23 atoms, 36 k-points, 5 steps): 13 s on 16 vCPUs (AMD EPYC).", "r²SCAN single point with band energies (23 atoms, 36 k-points, bands at 58 k-points): 16 s on 16 vCPUs (AMD EPYC).", "r²SCAN single point with band energies (23 atoms, 36 k-points, bands at 13 k-points): 22 s on 4 vCPUs (AMD EPYC).", "r²SCAN+SOC single point with band energies (23 atoms, 36 k-points, bands at 10 k-points): 28 s on 16 vCPUs (AMD EPYC).", "Together these used 23 vCPU-minutes."]}}